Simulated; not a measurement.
{"formula": "MgF2", "space_group": "P4_2/mnm", "property": "a dopant's or impurity's charge states, levels and formation energy", "of": {"defect": "Ag on Mg's site"}, "series": ["Guests on Mg's site in MgF2 (P4_2/mnm)", "Ag on Mg's site in different crystals"], "results": {"r²SCAN": {"method": {"name": "r²SCAN supercell at one k-point, searched from several starting structures in PBEsol, corrected for its size, and set against HSE06's band edges", "program": "VASP 6.6.1 for the supercells and the alignment of the band edges, and our DFT code for the host's permittivities, gap in HSE06 and competing phases, with our own scripts for the search, the relaxations and the size correction", "known_error": "As it's run here, against 33 measured levels of 4d and 5d metals on a site (21 in Si or Ge), this method was 0.18 eV off on average, or 14% of the gap (35% at worst), and mostly too high, where guessing mid-gap is 26% off. Any that it didn't find in the gap (5) count as at its edge. That passed our mark. As it's run here, 23 levels of single acceptors were 0.20 eV from measured ones on average, or 48% of their mean depth, and mostly too deep. It gave no value for 1 more, which may be the harder ones. The tests of the method as it's run here weren't blind: the calculation, and our rules for which values count, were refined after results on those cases had been seen, though nothing was fitted to them. With earlier builds and no larger supercell, a blind test missed our pass mark on 15 acceptors, whose depths were 0.20 eV from measured ones on average (75% of the mean depth), and mostly too large. Formation energies were checked only for 8 interstitial 3d metals in Si, and were 0.43 eV (16%) from measured ones on average, and mostly too low.", "formation_energies": "They are VASP's, and aren't shifted to our DFT code's, since no repeat in that code gave one. Only one of the host's elements is set by our DFT code's formation energy of the host. VASP's PAW files here are lighter, and on 247 binary compounds such files' formation energies differed from our DFT code's by 2% on average, but by up to 0.6 eV an ion in oxides."}, "values": {"stable_charges": null, "transition_levels": null, "formation_energy_with_fermi_level_at_valence_band_top_eV": null, "formation_energy_with_fermi_level_in_mid_gap_eV": null}}, "HSE06": {"method": {"name": "HSE06 supercell at one k-point, with the atoms relaxed from where r²SCAN left them after a search in PBEsol, and corrected for its size", "program": "Our DFT code, after the semilocal runs in VASP 6.6.1, with our own scripts for the search, the relaxations and the size correction", "known_error": "As it's run here, against 33 measured levels of 4d and 5d metals on a site (21 in Si or Ge), this method was 0.12 eV off on average, or 10% of the gap (32% at worst), and mostly too high, where guessing mid-gap is 26% off. Any that it didn't find in the gap (6) count as at its edge. That passed our mark. As it's run here, 22 levels of single acceptors were 0.12 eV from measured ones on average, or 29% of their mean depth. It gave no value for 2 more, which may be the harder ones. The tests of the method as it's run here weren't blind: the calculation, and our rules for which values count, were refined after results on those cases had been seen, though nothing was fitted to them."}, "values": {"stable_charges": null, "transition_levels": null}}, "DD-RSH-CAM": {"method": {"name": "DD-RSH-CAM supercell at one k-point, with the atoms relaxed from where r²SCAN left them after a search in PBEsol, and corrected for its size", "program": "Our DFT code, after the semilocal runs in VASP 6.6.1, with our own scripts for the search, the relaxations and the size correction", "known_error": "As it's run here, against 31 measured levels of 4d and 5d metals on a site (21 in Si or Ge), this method was 0.17 eV off on average, or 13% of the gap (32% at worst), and mostly too high, where guessing mid-gap is 25% off. Any that it didn't find in the gap (6) count as at its edge. That passed our mark. It gave no value for 2 more. As it's run here, 20 levels of single acceptors were 0.53 eV from measured ones on average, or 122% of their mean depth, and mostly too deep. We count that as a miss. It gave no value for 4 more, which may be the harder ones. The tests of the method as it's run here weren't blind: the calculation, and our rules for which values count, were refined after results on those cases had been seen, though nothing was fitted to them."}, "values": {"stable_charges": null, "transition_levels": null}}}, "agreement": "No functional gave this defect settled charges or levels, so there are none to compare.", "explaining_quantities": {"about": "These are for the first supercell, and the charges that came out stable, except those whose energy is only an estimate. Each functional relaxes from the last one's structure, and stops once it's predicted to gain under 8 meV more (16 in r²SCAN, after its first step), so distances may be a few hundredths of an Å off its own minimum, or still the last one's. One k-point can split bonds that should be equal, by as much as 6% for a soft centre in a narrow gap, and so a splitting of that size doesn't show a real distortion. A guest's move off its site may be false too. Orbitals are Kohn–Sham ones at the supercell's one k-point, which misses the band edges, and count from that functional's own valence-band top with no correction for the cell's charge, so they aren't transition levels. The nearest atoms needn't all be bonded.", "host_band_edges_on_r²SCAN's_structure_with_the_mean_potentials_aligned": {"r²SCAN": {"valence_band_top_eV": 0.0, "conduction_band_bottom_eV": 8.05}, "HSE06": {"valence_band_top_eV": -1.13, "conduction_band_bottom_eV": 8.34}}, "r²SCAN": {"moments_and_shares": "within VASP's atomic spheres", "nearest_atoms_of_the_replaced_atom_Å": {"F": [1.98, 1.98, 1.99, 1.99, 1.99, 1.99]}, "by_charge": {"+2": {"is_settled": false, "no_atom_moved_in_this_functional": true, "nearest_atoms_Å": {"F": [1.96, 1.96, 2.03, 2.04, 2.07, 2.07]}, "guest_off_its_site_Å": 0.0, "largest_move_of_a_host_atom_Å": 0.12, "the_cell's_moment_μB": 1, "moment_on_the_guest_μB": 0.58, "highest_filled_orbital": {"eV": -0.2, "percent_on_the_guest": 0}, "lowest_empty_orbital": {"eV": -0.18, "percent_on_the_guest": 39}}, "+1": {"is_settled": false, "no_atom_moved_in_this_functional": true, "nearest_atoms_Å": {"F": [2.04, 2.05, 2.08, 2.08, 2.08, 2.08]}, "guest_off_its_site_Å": 0.0, "largest_move_of_a_host_atom_Å": 0.1, "the_cell's_moment_μB": 2, "moment_on_the_guest_μB": 1.0, "highest_filled_orbital": {"eV": -0.07, "percent_on_the_guest": 39}, "lowest_empty_orbital": {"eV": 1.29, "percent_on_the_guest": 54}}, "0": {"is_settled": false, "no_atom_moved_in_this_functional": true, "nearest_atoms_Å": {"F": [2.04, 2.06, 2.23, 2.23, 2.23, 2.23]}, "guest_off_its_site_Å": 0.01, "largest_move_of_a_host_atom_Å": 0.25, "the_cell's_moment_μB": 1, "moment_on_the_guest_μB": 0.66, "highest_filled_orbital": {"eV": 1.89, "percent_on_the_guest": 63}, "lowest_empty_orbital": {"eV": 2.66, "percent_on_the_guest": 69}}, "-1": {"is_settled": false, "nearest_atoms_Å": {"F": [2.24, 2.24, 2.36, 2.36, 2.37, 2.37]}, "guest_off_its_site_Å": 0.03, "largest_move_of_a_host_atom_Å": 0.39, "the_cell's_moment_μB": 0, "highest_filled_orbital": {"eV": 4.1, "percent_on_the_guest": 83}, "lowest_empty_orbital": {"eV": 8.5, "percent_on_the_guest": 31}}}}, "HSE06": {"moments_and_shares": "Hirshfeld's and Voronoi's, in our DFT code", "nearest_atoms_of_the_replaced_atom_Å": {"F": [1.98, 1.98, 1.99, 1.99, 1.99, 1.99]}, "by_charge": {"+1": {"is_settled": false, "nearest_atoms_Å": {"F": [2.03, 2.04, 2.05, 2.05, 2.05, 2.06]}, "guest_off_its_site_Å": 0.0, "largest_move_of_a_host_atom_Å": 0.1, "the_cell's_moment_μB": 2, "moment_on_the_guest_μB": 1.07, "highest_filled_orbital": {"eV": -0.04, "percent_on_the_guest": 32}, "lowest_empty_orbital": {"eV": 3.04, "percent_on_the_guest": 53}}, "0": {"is_settled": false, "nearest_atoms_Å": {"F": [2.03, 2.05, 2.22, 2.22, 2.22, 2.23]}, "guest_off_its_site_Å": 0.01, "largest_move_of_a_host_atom_Å": 0.24, "the_cell's_moment_μB": 1, "moment_on_the_guest_μB": 0.69, "highest_filled_orbital": {"eV": 1.76, "percent_on_the_guest": 52}, "lowest_empty_orbital": {"eV": 4.55, "percent_on_the_guest": 68}}, "-1": {"is_settled": false, "nearest_atoms_Å": {"F": [2.22, 2.22, 2.33, 2.33, 2.35, 2.35]}, "guest_off_its_site_Å": 0.02, "largest_move_of_a_host_atom_Å": 0.36, "the_cell's_moment_μB": 0, "highest_filled_orbital": {"eV": 4.14, "percent_on_the_guest": 76}, "lowest_empty_orbital": {"eV": 10.02, "percent_on_the_guest": 9}}}}, "DD-RSH-CAM": {"moments_and_shares": "Hirshfeld's and Voronoi's, in our DFT code", "nearest_atoms_of_the_replaced_atom_Å": {"F": [1.99, 1.99, 1.99, 1.99, 1.99, 1.99]}, "by_charge": {"+3": {"is_settled": false, "nearest_atoms_Å": {"F": [1.81, 1.82, 1.82, 1.82, 1.83, 1.83]}, "guest_off_its_site_Å": 0.0, "largest_move_of_a_host_atom_Å": 0.24, "the_cell's_moment_μB": 0, "highest_filled_orbital": {"eV": -0.21, "percent_on_the_guest": 0}, "lowest_empty_orbital": {"eV": 5.79, "percent_on_the_guest": 44}}, "+2": {"is_settled": false, "nearest_atoms_Å": {"F": [1.85, 1.85, 1.86, 1.86, 2.02, 2.03]}, "guest_off_its_site_Å": 0.01, "largest_move_of_a_host_atom_Å": 0.16, "the_cell's_moment_μB": 1, "moment_on_the_guest_μB": 0.48, "highest_filled_orbital": {"eV": -0.2, "percent_on_the_guest": 0}, "lowest_empty_orbital": {"eV": 6.55, "percent_on_the_guest": 51}}, "+1": {"is_settled": false, "nearest_atoms_Å": {"F": [2.01, 2.02, 2.02, 2.02, 2.03, 2.03]}, "guest_off_its_site_Å": 0.01, "largest_move_of_a_host_atom_Å": 0.1, "the_cell's_moment_μB": 2, "moment_on_the_guest_μB": 1.26, "highest_filled_orbital": {"eV": -0.17, "percent_on_the_guest": 1}, "lowest_empty_orbital": {"eV": 8.37, "percent_on_the_guest": 63}}, "0": {"is_settled": false, "nearest_atoms_Å": {"F": [2.05, 2.05, 2.21, 2.21, 2.22, 2.22]}, "guest_off_its_site_Å": 0.0, "largest_move_of_a_host_atom_Å": 0.24, "the_cell's_moment_μB": 1, "moment_on_the_guest_μB": 0.8, "highest_filled_orbital": {"eV": 1.8, "percent_on_the_guest": 47}, "lowest_empty_orbital": {"eV": 10.41, "percent_on_the_guest": 77}}, "-1": {"is_settled": false, "nearest_atoms_Å": {"F": [2.26, 2.26, 2.35, 2.35, 2.36, 2.36]}, "guest_off_its_site_Å": 0.02, "largest_move_of_a_host_atom_Å": 0.39, "the_cell's_moment_μB": 0, "highest_filled_orbital": {"eV": 4.15, "percent_on_the_guest": 77}, "lowest_empty_orbital": {"eV": 14.74, "percent_on_the_guest": 10}}, "-3": {"is_settled": false, "nearest_atoms_Å": {"F": [2.45, 2.45, 2.53, 2.83, 3.06], "Mg": [2.77, 2.8, 3.03]}, "guest_off_its_site_Å": 1.34, "largest_move_of_a_host_atom_Å": 1.31, "the_cell's_moment_μB": 0, "highest_filled_orbital": {"eV": 9.27, "percent_on_the_guest": 40}, "lowest_empty_orbital": {"eV": 15.14, "percent_on_the_guest": 5}}}}}, "structure": {"host": {"relaxed_in": "r²SCAN", "relaxed_by": "our DFT code", "cell": {"a": 4.619, "c": 3.045}, "sites": [["Mg", "2a", 0, 0, 0], ["F", "4f", 0.303, 0.303, 0]], "starting_structure": "a measured one from the Crystallography Open Database"}, "defect_in_r²SCAN": {"supercell_vectors_Å": [[9.239, 0.0, -3.045], [0.0, 4.619, -9.134], [4.619, 9.239, 0.0]], "the_16_nearest_atoms_from_the_guest_by_charge_Å": {"+2, not settled": [["F", -1.38, -1.38, 0.01], ["F", 1.38, 1.39, 0.0], ["F", 0.92, -0.9, -1.57], ["F", -0.91, 0.91, 1.58], ["F", 0.93, -0.92, 1.61], ["F", -0.92, 0.93, -1.6], ["Mg", 0.0, 0.01, -3.17], ["Mg", 0.01, 0.0, 3.17], ["F", 1.38, -3.17, -0.01], ["F", -1.37, 3.18, 0.01], ["F", -3.19, 1.39, 0.01], ["F", 3.2, -1.38, -0.01], ["F", -1.39, -1.39, -3.02], ["F", 1.39, 1.4, 3.03], ["F", -1.4, -1.38, 3.04], ["F", 1.41, 1.39, -3.03]], "+1, not settled": [["F", 1.45, 1.44, 0.0], ["F", -1.45, -1.45, 0.01], ["F", 0.93, -0.93, -1.61], ["F", -0.93, 0.92, 1.61], ["F", -0.93, 0.92, -1.61], ["F", 0.93, -0.93, 1.61], ["Mg", 0.0, 0.0, -3.14], ["Mg", 0.0, 0.0, 3.14], ["F", -1.38, 3.18, 0.01], ["F", 1.38, -3.18, 0.0], ["F", 3.2, -1.39, 0.0], ["F", -3.2, 1.38, 0.01], ["F", 1.39, 1.39, 3.03], ["F", -1.4, -1.4, -3.03], ["F", 1.41, 1.39, -3.04], ["F", -1.41, -1.4, 3.04]], "0, not settled": [["F", 1.45, 1.44, -0.01], ["F", -1.46, -1.45, 0.0], ["F", 0.97, -0.98, 1.75], ["F", -0.99, 0.97, 1.75], ["F", -0.98, 0.97, -1.75], ["F", 0.98, -0.98, -1.75], ["Mg", -0.01, -0.01, 3.12], ["Mg", 0.0, 0.0, -3.12], ["F", -1.4, 3.19, 0.0], ["F", 1.39, -3.2, -0.01], ["F", 3.2, -1.39, -0.01], ["F", -3.2, 1.38, 0.0], ["Mg", 2.34, -2.34, 1.53], ["F", 1.4, 1.41, 3.05], ["Mg", 2.33, 2.33, 1.55], ["Mg", -2.35, 2.33, -1.54]], "-1, not settled": [["F", 1.62, 1.54, 0.0], ["F", -1.57, -1.59, 0.01], ["F", -1.01, 1.0, -1.88], ["F", -1.02, 1.0, 1.88], ["F", 1.05, -1.03, 1.86], ["F", 1.05, -1.03, -1.86], ["Mg", 0.03, -0.02, -3.1], ["Mg", 0.01, -0.02, 3.1], ["F", -1.4, 3.17, 0.0], ["F", -3.19, 1.38, 0.0], ["F", 1.43, -3.21, 0.0], ["F", 3.23, -1.42, 0.0], ["Mg", -2.33, 2.31, -1.55], ["Mg", -2.34, 2.31, 1.55], ["Mg", 2.36, -2.34, 1.55], ["F", 1.45, 1.4, -3.06]]}}}, "notes": {"on all the methods": ["Charges from +3 to −3 were calculated, in a supercell of 78 atoms whose images lie 9.7 Å apart. There, at one mean-value k-point, away from Γ, VASP relaxed 31 defect structures with PBEsol, and then, with r²SCAN, the best at each charge that the defect held. A relaxation stops, often at its first step in the second functional, once it is predicted to gain under 4 meV more in the first or 8 meV in the second (16 after its first step), and that gain is counted. One that runs out of steps may have up to 50 meV left. The size correction (after Kumagai and Oba) uses a static permittivity of 4.6 to 5.4 by axis.", "Only the nearest neighbours are listed, so longer bonds may be left out.", "Every value leaves out spin–orbit coupling, which in r²SCAN hardly changes the host's gap.", "The host was relaxed with its symmetry kept. On a coarser k-mesh that both codes took, VASP's gap with the supercell's PAW files differs from our DFT code's in HSE06 by −0.035 eV (−0.4%), and in DD-RSH-CAM by −0.087 eV (−0.6%). The conduction-band bottom is set by our DFT code's gap, so depths below it from VASP's cells would change by as much against VASP's own.", "DD-RSH-CAM's share of exact exchange comes from the electronic permittivity in r²SCAN, and wasn't made self-consistent. Fitted to the screening in the random-phase approximation on r²SCAN's bands, its inverse range is 1.53 Å⁻¹.", "The search can miss a lower structure. In the quickest 59 settled defects of a random sample, twelve further random starting structures at each charge that they held lowered the least energy at some Fermi level by over 0.1 eV in 8, in r²SCAN's first supercell, and by up to 1.3 eV (26% of that gap). This record's search had no such random structures.", "To scale any error here, 0.1 eV is 1.1% of this crystal's gap in HSE06. The tests and other runs of ours that the methods' notes cite mostly used earlier builds of the programs."], "on r²SCAN": ["The band edges are HSE06's, by our DFT code, 9.5 eV apart, with the top placed by VASP. Aligned by the mean electrostatic potential, HSE06's valence-band top lies 1.13 eV below r²SCAN's, and its conduction-band bottom 0.29 eV above r²SCAN's, whose gap is 8.05 eV with the supercell's settings. Unless it is said below, a deep level stays put while those edges move, so its depth changes by that edge's shift.", "The defect's levels aren't settled, since at a charge of +1 a run didn't finish or didn't settle.", "The study goes on without counting those runs of the defect, so none of the numbers below is settled. As the Fermi level rises through the gap, the defect's charge goes from +2 to +1, then 0, then −1. (+2/+1) lies 0.09 eV above the valence-band top and 9.37 eV below the conduction-band bottom. (+1/0) lies 2.30 eV above the valence-band top and 7.16 eV below the conduction-band bottom. (0/−1) lies 4.73 eV above the valence-band top and 4.73 eV below the conduction-band bottom.", "At a charge of −1, it has 6 F at 2.24 to 2.37 Å, where Mg had 6 F at 1.99 Å. At a charge of 0, with one unpaired electron and 66% of the atoms' spin on one Ag, it has 6 F at 2.04 to 2.23 Å, where Mg had 6 F at 1.99 Å. At a charge of +1, with two unpaired electrons and 51% of the atoms' spin on one Ag, it has 6 F at 2.04 to 2.08 Å, where Mg had 6 F at 1.99 Å. At a charge of +2, with one unpaired electron and 40% of the atoms' spin on one Ag, it has 6 F at 1.96 to 2.07 Å, where Mg had 6 F at 1.99 Å.", "Formation energy, not settled: 0.79 eV with the Fermi level in mid-gap (−1.61 eV at the valence-band top and −3.95 eV at the conduction-band bottom), under the conditions of growth that favour the defect most, with chemical potentials, counted from the elements at 0 K, of −0.64 eV for Ag and −8.16 eV for Mg, in equilibrium with solid AgF₂ from the Materials Project. Where the energy is below zero, the defect would form until it had moved the Fermi level.", "At a charge of −1 the defect can capture a hole from the valence-band top, which frees 4.73 eV. Its luminescence isn't settled, since its levels aren't, so these numbers are only for information. The atoms then move, by 2.0 amu^½ Å in mass-weighted distance, and give 1.64 eV to phonons, so the emission peaks at 3.10 eV. Of that relaxation, 0.66 eV is the correction for the cell's size, mostly for the ions' polarisation beyond it. The motion and its forces are only those within the cell. By the forces that set off that motion, the phonons' mean energy is 56 meV, and so the Huang–Rhys factor is 29. That makes the band 0.71 eV wide at half its height in the cold, and 0.80 eV at 300 K. The two states' parabolas cross 1.5 eV up, which is the classical barrier to capture without light. Any error in HSE06's gap passes into these energies.", "At a charge of +3 and +1 at least one starting structure didn't settle, or moved atoms too far out for this cell, and is left out. Where Ag has a partly filled d or f shell, its levels are less sure, since r²SCAN misplaces such a shell. That near the valence-band top, and at so high a charge, (+2/+1) may not lie in the gap at all, given the error of the correction for the cell's size.", "The chemical potentials rest on energies at 0 K in r²SCAN, by our DFT code, of the elements, the host and any competing phases, each relaxed within its symmetry and searched for lower magnetic states in small cells. Those phases were picked from lists of known and predicted crystals by earlier calculations and learned potentials' estimates, so one may have been missed. Unmeasured cells that seem to be only the host with a little of the guest weren't counted.", "The formation energy depends only on the difference between the two chemical potentials, and other pairs may give the same."], "on HSE06": ["The defect's levels aren't settled, since at a charge of +1 a run didn't finish or didn't settle. The study goes on without counting those runs of the defect, so none of the numbers below is settled.", "Our DFT code then relaxed the perfect cell and seven of the defect's structures in HSE06, on the same lattice. The perfect cell's atoms hardly moved. The valence-band top and the gap of 9.47 eV are HSE06's by our DFT code for the crystal's own cell, whose atoms were relaxed likewise, but on a k-mesh and with its symmetry kept. That hardly changed the gap.", "At each structure's end our DFT code searched for a lower electronic state, with the net spin free. The atoms were held in that search, so it can miss a state that is lower only once they have moved. For the states that count it found none more than 0.03 eV lower.", "As the Fermi level rises through the gap, the defect's charge goes from +1 to 0, then −1. (+1/0) lies 2.00 eV above the valence-band top and 7.47 eV below the conduction-band bottom. (0/−1) lies 4.56 eV above the valence-band top and 4.91 eV below the conduction-band bottom.", "Counting from the valence-band top, the study from r²SCAN's energies, in the same gap, has (+2/+1) at 0.09 eV; (+1/0) at 2.30 eV; (0/−1) at 4.73 eV.", "At a charge of −1, it has 6 F at 2.22 to 2.35 Å, where Mg had 6 F at 1.99 Å. At a charge of 0, with one unpaired electron and 70% of the atoms' spin on one Ag, it has 6 F at 2.03 to 2.23 Å, where Mg had 6 F at 1.99 Å. At a charge of +1, with two unpaired electrons and 53% of the atoms' spin on one Ag, it has 6 F at 2.03 to 2.06 Å, where Mg had 6 F at 1.99 Å.", "The defect's own relaxation in HSE06 gained 0.59 eV at +3, 0.29 eV at +2, 0.02 eV at +1, 0.00 eV at 0, 0.01 eV at −1, 0.01 eV at −2 and 0.01 eV at −3.", "At a charge of 0 the defect can capture an electron from the conduction-band bottom, which frees 4.91 eV. Its luminescence isn't settled, since its levels aren't, so these numbers are only for information. The atoms then move, by 1.9 amu^½ Å in mass-weighted distance, and give 1.83 eV to phonons, so the emission peaks at 3.08 eV. Of that relaxation, 0.65 eV is the correction for the cell's size, mostly for the ions' polarisation beyond it. The motion and its forces are only those within the cell. By the forces that set off that motion, the phonons' mean energy is 66 meV, and so the Huang–Rhys factor is 28. That makes the band 0.82 eV wide at half its height in the cold, and 0.88 eV at 300 K. The two states' parabolas cross 1.3 eV up, which is the classical barrier to capture without light. Any error in HSE06's gap passes into these energies.", "At a charge of +3 and +1 at least one starting structure didn't settle, or moved atoms too far out for this cell, and is left out. Where Ag has a partly filled d or f shell, its levels are less sure, since its starting structures and spins come from semilocal functionals, and a hybrid too can misplace such a shell."], "on DD-RSH-CAM": ["The defect's levels aren't settled, since at a charge of +1 a run didn't finish or didn't settle. The study goes on without counting those runs of the defect, so none of the numbers below is settled.", "Our DFT code then relaxed the perfect cell and seven of the defect's structures in DD-RSH-CAM, on the same lattice. The perfect cell's atoms moved by up to 0.01 Å, which gained 0.03 eV, and the defect's structures were given the same moves beforehand. The valence-band top and the gap of 14.21 eV are DD-RSH-CAM's by our DFT code for the crystal's own cell, whose atoms were relaxed likewise, but on a k-mesh and with its symmetry kept. That widened the gap by 0.01 eV. DD-RSH-CAM's share of exact exchange falls from 100% at short range to 51% at long range, which is the inverse of the crystal's electronic permittivity, and is half way between at 0.3 Å.", "At each structure's end our DFT code searched for a lower electronic state, with the net spin free. The atoms were held in that search, so it can miss a state that is lower only once they have moved. For the states that count it found none more than 0.03 eV lower.", "As the Fermi level rises through the gap, the defect's charge goes from +3 to +2, then +1, then 0, then −1, then −3. (+3/+2) lies 0.78 eV above the valence-band top and 13.44 eV below the conduction-band bottom. (+2/+1) lies 1.77 eV above the valence-band top and 12.44 eV below the conduction-band bottom. (+1/0) lies 4.60 eV above the valence-band top and 9.62 eV below the conduction-band bottom. (0/−1) lies 7.59 eV above the valence-band top and 6.63 eV below the conduction-band bottom. (−1/−3) lies 13.60 eV above the valence-band top and 0.61 eV below the conduction-band bottom. It takes more than one electron at once (negative U), and there the charge −2 lies 0.36 eV higher.", "Counting from the valence-band top, the study from r²SCAN's energies, in HSE06's gap of 9.5 eV, has (+2/+1) at 0.09 eV; (+1/0) at 2.30 eV; (0/−1) at 4.73 eV. That puts (+2/+1) 9.37 eV, (+1/0) 7.16 eV and (0/−1) 4.73 eV below HSE06's conduction-band bottom.", "At a charge of −1, it has 6 F at 2.26 to 2.36 Å, where Mg had 6 F at 1.99 Å. At a charge of 0, with one unpaired electron and 80% of the atoms' spin on one Ag, it has 6 F at 2.05 to 2.22 Å, where Mg had 6 F at 1.99 Å. At a charge of +1, with two unpaired electrons and 63% of the atoms' spin on one Ag, it has 6 F at 2.02 Å, where Mg had 6 F at 1.99 Å. At a charge of −3, it has 4 F at 2.45 to 2.83 Å and 2 Mg at 2.77 to 2.80 Å, where Mg had 6 F at 1.99 Å (of which 3 F are now 3.06 to 3.33 Å away), and lies 1.3 Å off the site, and one F atom has moved 1.3 Å off its site. At a charge of +2, with one unpaired electron and 88% of the atoms' spin on one Ag and two F, it has 6 F at 1.85 to 2.03 Å, where Mg had 6 F at 1.99 Å.", "The defect's own relaxation in DD-RSH-CAM gained 2.43 eV at +3, 0.92 eV at +2, 0.15 eV at +1, 0.01 eV at 0, 0.01 eV at −1, 0.11 eV at −2 and 0.13 eV at −3.", "At a charge of −1 the defect can capture a hole from the valence-band top, which frees 7.59 eV. Its luminescence isn't settled, since its levels aren't, so these numbers are only for information. The atoms then move, by 2.2 amu^½ Å in mass-weighted distance, and give 2.00 eV to phonons, so the emission peaks at 5.59 eV. Of that relaxation, 0.69 eV is the correction for the cell's size, mostly for the ions' polarisation beyond it. The motion and its forces are only those within the cell. By the forces that set off that motion, the phonons' mean energy is 58 meV, and so the Huang–Rhys factor is 34. That makes the band 0.80 eV wide at half its height in the cold, and 0.89 eV at 300 K. The two states' parabolas cross 3.9 eV up, which is the classical barrier to capture without light. Any error in DD-RSH-CAM's gap passes into these energies.", "At a charge of +3 and +1 at least one starting structure didn't settle, or moved atoms too far out for this cell, and is left out. Where Ag has a partly filled d or f shell, its levels are less sure, since its starting structures and spins come from semilocal functionals, and a hybrid too can misplace such a shell.", "No charge more positive than +3 was calculated, though it may reach one, so a level may be missing, and the formation energy too high."]}, "run_times": ["HSE06 single point, with a search for lower states, in our DFT code, 2 runs (78 atoms): 82 to 225 s each on 8 vCPUs (AMD EPYC).", "HSE06 relaxation, with a search for lower states, in our DFT code, 8 runs (78 atoms): 119 to 1,790 s each on 8 vCPUs (AMD EPYC, Intel Xeon).", "HSE06 band edges of the host in our DFT code (6 atoms): 5 s on 16 vCPUs (AMD EPYC).", "HSE06 relaxation of the host's own cell in our DFT code (6 atoms): 10 s on 8 vCPUs (AMD EPYC).", "HSE06 band edges of the host in our DFT code (6 atoms): 11 s on 8 vCPUs (AMD EPYC).", "DD-RSH-CAM single point, with a search for lower states, in our DFT code, 2 runs (78 atoms): 546 to 790 s each on 8 vCPUs (AMD EPYC).", "DD-RSH-CAM relaxation, with a search for lower states, in our DFT code, 8 runs (78 atoms): 270 to 2,612 s each on 8 vCPUs (AMD EPYC, Intel Xeon).", "DD-RSH-CAM band edges of the host in our DFT code (6 atoms): 10 s on 16 vCPUs (AMD EPYC).", "DD-RSH-CAM relaxation of the host's own cell in our DFT code (6 atoms): 80 s on 8 vCPUs (Intel Xeon).", "DD-RSH-CAM band edges of the host in our DFT code (6 atoms): 14 s on 8 vCPUs (AMD EPYC)."]}